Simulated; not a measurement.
{"formula": "LiBa2ReN4", "space_group": "P2_1/m", "property": "point defect", "of": {"defect": "Li on Ba's site", "site": ["Ba", "2e", 0.6912, 0.25, 0.4217]}, "method": {"name": "HSE06 supercell at one k-point, with the atoms held where r²SCAN left them after a search in PBEsol, and corrected for its size", "program": "VASP 6.6.1, with our DFT code for the band gap and the permittivities, and pydefect 0.10.1 for the correction", "known_error": "This sort of defect wasn't checked systematically, but donors' levels deeper than 0.1 eV were 0.3 eV from measured ones on average, and anion vacancies' 0.5 eV; it binds localised holes less deeply than our study in r²SCAN, by up to 2 eV in the widest gaps."}, "notes": ["Charges from +1 to −1 were calculated, in a supercell of 64 atoms whose images lie 10.1 Å apart. There, at one mean-value k-point, away from Γ, VASP relaxed eleven defect structures with PBEsol, and then, with r²SCAN, the best at each charge that the defect held. A relaxation stops, often at its first step in the second functional, once it is predicted to gain under 4 meV more in the first or 8 meV in the second, and that gain is counted. One that runs out of steps may have up to 50 meV left. The size correction (after Kumagai and Oba) uses a static permittivity of 12.5 to 14.1 by axis. Of two sites it is on the one that is lowest at a charge of −1, by 0.22 eV in PBEsol. Its other charges were started only there, and on another site its levels may differ.", "Only the nearest neighbours are listed, so longer bonds may be left out.", "The remaining notes are on the crystal's structure and ground state.", "The gap in r²SCAN is typically 20 to 30% too narrow, by our tests."], "caution": "Some of these results are doubtful; see the notes after them.", "structure": {"cell": {"a": 6.54, "b": 6.002, "c": 7.485, "beta": 109.71}, "sites": [["Li", "2e", 0.15, 0.25, 0.3644], ["Ba", "2e", 0.6912, 0.25, 0.4217], ["Ba", "2e", 0.7647, 0.25, 0.946], ["Re", "2e", 0.2073, 0.25, 0.7861], ["N", "2e", 0.3727, 0.25, 0.0337], ["N", "2e", 0.3793, 0.25, 0.6343], ["N", "4f", 0.032, 0.0077, 0.7347]], "relaxed_in": "r²SCAN", "starting_structure": "a calculated one from the Materials Project"}, "values": {"host_band_gap_eV": 2.82, "stable_charges": [0, -1], "further_charges_may_be_stable": true, "transition_levels": [{"charges": "0/-1", "above_valence_band_eV": null, "below_conduction_band_eV": null}]}, "ground_state": {"method": "r²SCAN", "program": "our DFT code", "energy_above_hull_meV_per_atom": 0, "magnetic_order": "none"}, "notes_on_the_results": {"notes": ["VASP then ran HSE06 on two of the defect's structures and on the perfect cell, with the atoms held. Those are the states that were stable in r²SCAN or might become so, and the hybrid hasn't tested any other charge. The valence-band top is the perfect cell's highest level, moved by r²SCAN's step from its k-point to the true top, and the gap of 2.8 eV is HSE06's by our DFT code. These values leave out spin–orbit coupling, which hardly changes the ground state's gap.", "A carrier is widely spread in the hybrid. In so small a cell its exchange with itself and the size correction then make its level too deep, so that isn't settled. In our tests such acceptors came out 0.15 to 0.35 eV deeper than measured.", "As the Fermi level rises through the gap, the defect's charge goes from 0 to −1. (0/−1) isn't settled, and came out 0.41 eV above the valence-band top and 2.41 eV below the conduction-band bottom. No positive state was found to be stable in the gap (but no starting structure put a second hole into the first one's distortion).", "Counting from the valence-band top, the study from r²SCAN's energies, in the same gap, has (0/−1) at 0.60 eV. That study's energy at a charge of 0 isn't plain r²SCAN's, whose self-interaction tends to spread a carrier. The trapped hole's energy is taken from its orbital, as calculated in the same structure without that carrier.", "At a charge of −1, it has 3 N at 2.08 to 2.21 Å, 2 Li at 2.44 to 2.70 Å and 1 Re at 2.64 Å, where Ba had 8 N at 2.91 to 3.04 Å, 4 Li at 3.17 to 3.42 Å and 2 Re at 3.54 Å (of which 2 Li are now 4.10 to 4.14 Å away, 1 Re is now 4.50 Å away and 5 N are now 3.40 to 4.40 Å away), and lies 1.3 Å off the site. At a charge of 0, with one unpaired electron and 71% of the atoms' spin on two N and one Re, it has 3 N at 2.08 to 2.19 Å, 2 Li at 2.47 to 2.75 Å and 1 Re at 2.63 Å, where Ba had 8 N at 2.91 to 3.04 Å, 4 Li at 3.17 to 3.42 Å and 2 Re at 3.54 Å (of which 2 Li are now 4.05 to 4.16 Å away, 1 Re is now 4.45 Å away and 5 N are now 3.38 to 4.37 Å away), and lies 1.2 Å off the site.", "At a charge of 0, HSE06 leaves a force of 0.9 eV/Å, net of any in the perfect cell, on an atom, so that state might gain up to some tenths of an eV by relaxing. At a charge of 0 a carrier has a wide orbital, which in so small a cell gains up to 0.12 eV too much by exchange with itself, so it may be bound that much less. With self-interaction taken out, the study in r²SCAN traps a hole 0.60 eV from the valence-band top, at a charge of 0. Methods can differ by half an eV or more on such a carrier, even on one structure.", "HSE06 often makes so wide a gap too narrow, by a few tenths of an eV or, in the widest, by over 2 eV, so levels may lie further from one edge or both than is given, and one just inside the true gap may be missed."]}, "run_times": {"this_property": ["Our DFT code, r²SCAN single point (16 atoms, 36 k-points): 10 s on 4 vCPUs (AMD EPYC).", "Our DFT code, HSE06 single point with band energies (16 atoms, 36 k-points, bands at 2 k-points): 1.7 min on 16 vCPUs (AMD EPYC).", "Our DFT code, r²SCAN single point with band energies (16 atoms, 80 k-points, bands at 4 k-points): 13 s on 4 vCPUs (AMD EPYC).", "Our DFT code, r²SCAN DFPT Γ-point phonons, permittivity and Born charges with their ground state (16 atoms, 60 k-points, further k-points of its own for the field's response): 42 s on 16 vCPUs (AMD EPYC).", "pydefect, finite-size charge corrections, 22 runs: 2 to 3 s each on 4 vCPUs (Intel Xeon), summing to 45 s.", "Its runs, timed or not, include those on the perfect crystal, and the semilocal search for the defect's structures."]}}